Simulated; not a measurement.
{"formula": "Y2Pd2Cu", "space_group": "C2/m", "property": "electric field gradients and quadrupole couplings", "method": {"name": "r²SCAN", "program": "our DFT code", "known_error": "In our tests on 74 crystals, 83 quadrupole couplings of various elements lay typically 10% from the measured ones, and within 25% four times in five, though small ones can be far off."}, "notes": ["The gradients are for atoms at rest. Vzz is the tensor's principal value of largest size. A coupling is the size of eQVzz/h, for the isotope's tabulated quadrupole moment Q (Stone, IAEA, INDC(NDS)-0833, 2021). A site's number counts its element's sites in the structure's order."], "caution": "Some of these results are doubtful; see the notes after them.", "values": {"sites": {"Y1": {"Vzz_1e21_V_per_m2": 2.82, "asymmetry": 0.95}, "Y2": {"Vzz_1e21_V_per_m2": -1.06, "asymmetry": 0.18}, "Pd1": {"Vzz_1e21_V_per_m2": -4.44, "asymmetry": 0.5, "isotope": "105Pd", "quadrupole_coupling_size_MHz": 70.8, "highest_NQR_line_MHz": 20.3}, "Pd2": {"Vzz_1e21_V_per_m2": -8.69, "asymmetry": 0.14, "isotope": "105Pd", "quadrupole_coupling_size_MHz": 139, "highest_NQR_line_MHz": 41.5}, "Cu": {"Vzz_1e21_V_per_m2": 4.16, "asymmetry": 0.79, "Vzz_axis": "at 83° to its shortest bond (to Pd)", "isotope": "63Cu", "quadrupole_coupling_size_MHz": 22.1, "highest_NQR_line_MHz": 12.2}}}, "structure": {"cell": {"a": 10.187, "b": 3.885, "c": 11.01, "beta": 112.4}, "sites": [["Y", "4i", 0.0004, 0, 0.1604], ["Y", "4i", 0.1826, 0, 0.6101], ["Pd", "4i", 0.3442, 0, 0.9528], ["Pd", "4i", 0.4644, 0, 0.6138], ["Cu", "4i", 0.2973, 0, 0.1784]], "relaxed_in": "r²SCAN", "starting_structure": "a calculated one from the Alexandria database"}, "ground_state": {"method": "r²SCAN", "program": "our DFT code", "energy_above_hull_meV_per_atom": 44, "magnetic_order": "none"}, "notes_on_the_results": {"notes": ["By Löwdin's projections, Cu's d orbitals hold 9.73 electrons, and dxy + dx²−y² − (dxz + dyz)/2 − dz² is +0.01, with z along the axis of Vzz. These counts move charge from anions to cations, so they compare only between sites with like neighbours, and to about 0.03 electron. A positive imbalance makes Vzz more positive, but uneven p orbitals, which aren't counted, often outweigh it.", "The gradient at Pd1 and Pd2 is what is left of large parts that cancel. In our repeats of gradients over 0.3 × 10²¹ V/m² that passed our other checks, our DFT code's and VASP's sizes differed by over a quarter at 3 of 36 sites of Pd and 12 of 55 of Pt.", "At Y1, Y2, Pd1 and Pd2, a coarser mesh of k-points may change the gradient by up to a quarter, or by 0.04 × 10²¹ V/m² where it is small.", "Where the asymmetry is near 1, Vzz's sign and axis say little."]}, "run_times": {"this_property": ["Our DFT code, r²SCAN single point with electric field gradients, 2 runs (10 atoms): 45 s (1,024 k-points) and 72 s (2,100 k-points) on 16 vCPUs (Intel Xeon).", "Our DFT code, r²SCAN single point (10 atoms, 540 k-points): 42 s on 16 vCPUs (Intel Xeon).", "Together these used 42 vCPU-minutes."]}}